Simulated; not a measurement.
{"formula": "Gd3OsO7", "space_group": "Amm2", "property": "phonon spectrum", "method": {"name": "harmonic phonons by finite displacements in r²SCAN", "program": "The DFT code for the forces and phonopy 4.13 for the interpolation, with our own scripts for the force constants and sums", "known_error": "In our tests of r²SCAN on magnetic insulators, mostly with a U, the highest optical frequency at Γ, without any longitudinal shift, was typically 1% from the measured one and at worst 35% (17 crystals), and the entropy, which lacks the spins' part, up to 22% too low (4)."}, "notes": ["The force constants are from frozen waves at 8 distinct wavevectors, on a superlattice that is at least 12 Å across.", "Its magnetic state has less symmetry than its space group, as has any distortion that comes with it, which can split modes, and where it makes two kinds of one named point, the softer is listed.", "The LO–TO splitting is from Born charges and ε∞ found by perturbation theory with PBEsol+U, on the crystal as relaxed in PBEsol+U, with a U of 2.5 eV on Os, so the longitudinal modes and the highest frequency are less sure than the rest.", "The sums over the modes are given whether or not the crystal survives to each temperature, and leave out anharmonicity, thermal expansion and the spins' part.", "The forces are those of its calculated ferrimagnetic order at 0 K.", "An instability between the calculated wavevectors could be missed, as could a weak one to a uniform strain.", "The Debye temperature is that of a Debye spectrum with the same mean frequency, and can lie far from the usual one, which rests on the sound waves.", "The dispersion's lines are in the reciprocal axes of the conventional cell, and run from Γ up to the wave that doubles the primitive cell. A point with * is interpolated, which is least sure for the lowest branches, and can make a real mode imaginary. At ζ = 0 the longitudinal modes have their shift for that direction. The moments make some equivalent directions unlike. Each line is only one of those, and its indices don't say which.", "Wavevectors q are in the reciprocal axes of the conventional cell. After ≡ comes the shortest equivalent one.", "The values leave out spin–orbit coupling.", "The remaining notes are on the crystal's structure and ground state.", "With spin–orbit coupling a gap in r²SCAN is usually too narrow, so it needn't be nearer the real one than the gap without.", "The magnetic orders were compared without spin–orbit coupling, which is strong on Os, and can change which is lowest.", "r²SCAN can choose the wrong magnetic order, or give one to a crystal that really has none."], "caution": "The crystal's structure or ground state is in some doubt; see the notes after the results.", "values": {"has_imaginary_modes": false, "highest_frequency_cm-1": 843, "optical_frequencies_at_gamma_cm-1": [48, 52, 82, 83, 85, 90, 104, 119, 120, 125, 128, 128, 132, 133, 135, 156, 169, 170, 172, 179, 181, 201, 226, 227, 233, 240, 264, 285, 290, 305, 307, 320, 328, 335, 335, 343, 355, 358, 359, 366, 368, 373, 374, 382, 409, 427, 428, 455, 460, 478, 483, 495, 515, 519, 534, 576, 577, 615, 663, 669, 670, 724, 842], "frequencies_at_zone_boundary_cm-1": {"q = (0, 1/2, 1/2)": [28, 40, 58, 62, 68, 71, 74, 96, 105, 106, 111, 113, 120, 127, 128, 129, 139, 145, 148, 154, 165, 173, 182, 195, 203, 215, 226, 237, 270, 281, 286, 292, 298, 301, 315, 317, 331, 347, 349, 359, 367, 369, 373, 378, 379, 392, 396, 401, 407, 443, 451, 452, 485, 498, 523, 524, 538, 578, 584, 601, 652, 655, 672, 695, 725, 842], "q = (1/2, 1/2, 1/2)": [29, 34, 61, 64, 84, 91, 92, 93, 100, 103, 114, 115, 120, 123, 135, 141, 146, 155, 160, 161, 172, 175, 178, 178, 190, 192, 253, 255, 260, 272, 277, 282, 295, 306, 307, 313, 323, 323, 362, 362, 371, 373, 381, 384, 388, 390, 399, 401, 417, 419, 464, 466, 479, 488, 510, 522, 544, 562, 604, 613, 649, 659, 669, 672, 806, 807], "q = (0, 0, 1) ≡ (0, 1, 0)": [36, 42, 58, 83, 85, 87, 91, 92, 92, 94, 105, 112, 115, 115, 123, 136, 139, 142, 145, 157, 164, 165, 175, 196, 208, 217, 231, 243, 264, 270, 285, 290, 290, 300, 301, 323, 343, 344, 349, 355, 362, 366, 375, 381, 384, 392, 397, 407, 413, 437, 438, 474, 475, 498, 539, 549, 561, 572, 592, 595, 640, 670, 673, 691, 725, 842], "q = (1/2, 0, 0)": [44, 47, 66, 67, 69, 71, 82, 95, 110, 112, 118, 119, 122, 122, 136, 136, 139, 149, 150, 153, 163, 173, 181, 183, 184, 201, 245, 253, 257, 274, 289, 297, 303, 304, 307, 330, 340, 344, 345, 350, 356, 366, 369, 375, 388, 389, 399, 401, 442, 445, 448, 450, 484, 492, 508, 515, 533, 548, 560, 564, 646, 651, 682, 687, 808, 812], "q = (1/2, 0, 1) ≡ (1/2, 1, 0)": [45, 53, 63, 80, 81, 91, 95, 96, 97, 99, 106, 108, 118, 123, 124, 134, 136, 139, 156, 160, 175, 177, 183, 183, 196, 200, 239, 240, 249, 261, 283, 287, 298, 305, 314, 318, 327, 332, 352, 358, 363, 382, 383, 385, 389, 393, 409, 413, 419, 421, 438, 456, 491, 502, 512, 529, 566, 584, 621, 638, 639, 649, 657, 659, 807, 807]}, "dispersion_cm-1": {"(ζ, 0, 0)": {"ζ = 0": [0, 0, 0, 48, 52, 82, 83, 85, 90, 104, 119, 120, 125, 128, 128, 132, 133, 139, 156, 169, 170, 172, 179, 181, 201, 226, 227, 233, 240, 285, 290, 304, 306, 320, 325, 328, 335, 335, 343, 355, 358, 359, 366, 372, 373, 382, 409, 427, 428, 434, 455, 460, 478, 483, 495, 515, 534, 549, 576, 577, 615, 664, 669, 724, 737, 842], "ζ = 1/4*": [30, 37, 49, 54, 64, 75, 87, 89, 96, 106, 119, 120, 124, 124, 130, 132, 135, 149, 157, 160, 161, 173, 175, 182, 203, 214, 224, 246, 256, 282, 283, 290, 306, 318, 330, 333, 337, 339, 342, 345, 357, 361, 363, 373, 378, 390, 406, 414, 433, 439, 451, 457, 483, 492, 493, 522, 527, 553, 563, 572, 629, 664, 670, 705, 769, 835], "ζ = 1/2": [44, 47, 66, 67, 69, 71, 82, 95, 110, 112, 118, 119, 122, 122, 136, 136, 139, 149, 150, 153, 163, 173, 181, 183, 184, 201, 245, 253, 257, 274, 289, 297, 303, 304, 307, 330, 340, 344, 345, 350, 356, 366, 369, 375, 388, 389, 399, 401, 442, 445, 448, 450, 484, 492, 508, 515, 533, 548, 560, 564, 646, 651, 682, 687, 808, 812]}, "(0, ζ, 0)": {"ζ = 0": [0, 0, 0, 48, 52, 82, 83, 85, 90, 104, 119, 120, 125, 128, 129, 132, 133, 135, 156, 170, 172, 179, 181, 189, 201, 226, 227, 233, 240, 264, 290, 305, 306, 320, 328, 330, 335, 335, 343, 355, 359, 365, 368, 373, 374, 382, 407, 418, 427, 428, 455, 459, 478, 494, 515, 519, 529, 534, 577, 615, 649, 663, 670, 686, 724, 842], "ζ = 1/2*": [43, 45, 50, 57, 71, 84, 85, 90, 92, 104, 109, 113, 120, 121, 124, 127, 130, 142, 150, 154, 166, 184, 185, 192, 207, 215, 229, 238, 247, 274, 288, 295, 298, 313, 320, 328, 339, 340, 349, 350, 359, 367, 370, 372, 380, 382, 406, 412, 422, 433, 443, 467, 476, 497, 535, 537, 540, 544, 585, 605, 655, 659, 672, 689, 726, 842], "ζ = 1": [36, 42, 58, 83, 85, 87, 91, 92, 92, 94, 105, 112, 115, 115, 123, 136, 139, 142, 145, 157, 164, 165, 175, 196, 208, 217, 231, 243, 264, 270, 285, 290, 290, 300, 301, 323, 343, 344, 349, 355, 362, 366, 375, 381, 384, 392, 397, 407, 413, 437, 438, 474, 475, 498, 539, 549, 561, 572, 592, 595, 640, 670, 673, 691, 725, 842]}, "(0, 0, ζ)": {"ζ = 0": [0, 0, 0, 49, 66, 82, 83, 85, 90, 104, 120, 125, 127, 128, 128, 133, 135, 156, 168, 169, 170, 172, 179, 182, 201, 226, 229, 233, 240, 264, 285, 296, 305, 307, 320, 328, 335, 335, 353, 355, 358, 366, 368, 373, 374, 381, 397, 409, 427, 455, 459, 477, 483, 495, 502, 515, 519, 538, 576, 615, 661, 663, 669, 670, 726, 842], "ζ = 1/2*": [27, 40, 49, 57, 58, 75, 91, 97, 99, 105, 112, 114, 121, 123, 124, 129, 142, 148, 153, 161, 167, 168, 185, 194, 202, 213, 226, 237, 265, 270, 271, 299, 308, 312, 318, 324, 330, 341, 351, 352, 364, 373, 375, 379, 381, 386, 396, 399, 413, 444, 451, 452, 479, 491, 528, 531, 550, 563, 580, 609, 651, 664, 672, 681, 726, 842], "ζ = 1": [36, 42, 58, 83, 85, 87, 91, 92, 92, 94, 105, 112, 115, 115, 123, 136, 139, 142, 145, 157, 164, 165, 175, 196, 208, 217, 231, 243, 264, 270, 285, 290, 290, 300, 301, 323, 343, 344, 349, 355, 362, 366, 375, 381, 384, 392, 397, 407, 413, 437, 438, 474, 475, 498, 539, 549, 561, 572, 592, 595, 640, 670, 673, 691, 725, 842]}}, "density_of_states": {"bin_width_cm-1": 50, "percent_of_modes": [3, 9, 15, 10, 5, 7, 9, 12, 6, 5, 4, 3, 3, 5, 1, 1, 2]}, "mean_frequency_cm-1": 315, "mean_frequency_by_element_cm-1": {"Gd": 128, "Os": 196, "O": 412}, "debye_temperature_of_the_mean_frequency_K": 604, "widest_gap_cm-1": 0, "zero_point_energy_meV_per_atom": 58.6, "vibrational_free_energy_meV_per_atom": {"50 K": 58, "100 K": 56, "200 K": 44, "298 K": 24, "600 K": -76, "1000 K": -264}, "vibrational_entropy_J_per_K_mol_atoms": {"50 K": 2.4, "100 K": 7.0, "200 K": 16.0, "298 K": 23.3, "600 K": 38.7, "1000 K": 51.0}, "isochoric_heat_capacity_J_per_K_mol_atoms": {"50 K": 4.3, "100 K": 9.5, "200 K": 16.5, "298 K": 20.0, "600 K": 23.4, "1000 K": 24.4}, "isochoric_specific_heat_at_298_K_J_per_g_K": 0.284, "mean_on_site_force_constant_N_per_m": {"Gd": 198, "Os": 625, "O": 187}, "rms_displacement_along_one_axis_at_298_K_Å": {"Gd": 0.083, "Os": 0.058, "O": 0.098}, "rms_displacement_along_one_axis_at_0_K_Å": {"Gd": 0.033, "Os": 0.026, "O": 0.059}, "rms_displacement_by_axis_at_298_K_Å": {"Gd": {"a": 0.067, "b": 0.072, "c": 0.104}, "Os": {"a": 0.047, "b": 0.052, "c": 0.072}, "O": {"a": 0.078, "b": 0.097, "c": 0.116}}}, "structure": {"cell": {"a": 7.419, "b": 10.627, "c": 7.418}, "sites": [["Gd", "4c", 0.2484, 0, 0], ["Gd", "4d", 0, 0.2243, 0.3165], ["Gd", "4e", 0.5, 0.2307, 0.7282], ["Os", "4c", 0.251, 0, 0.525], ["O", "2a", 0, 0, 0.4508], ["O", "2b", 0.5, 0, 0.6043], ["O", "4d", 0, 0.1337, 0.0443], ["O", "4e", 0.5, 0.132, 0.9978], ["O", "8f", 0.2148, 0.126, 0.718], ["O", "8f", 0.2869, 0.1283, 0.3416]], "relaxed_in": "r²SCAN", "starting_structure": "a calculated one from the Materials Project"}, "ground_state": {"method": "r²SCAN", "program": "dft", "energy_above_hull_meV_per_atom": 0, "magnetic_order": "ferrimagnetic", "kind_of_order_is_decided_in_this_method": false}, "notes_on_the_results": {"notes": ["The optical frequencies at Γ are without the shift of the longitudinal modes, which takes none above the highest.", "The zone's boundary is listed only where a wave doubles the cell. The softest mode there has 76% of its kinetic energy on Gd, 13% on O and 10% on Os, and moves the atoms mostly along c.", "The spectrum has no gap wider than 6 cm⁻¹.", "The remaining notes are on the crystal's structure and ground state.", "The crystal's relaxation began in space group Cmcm with 22 atoms in the primitive cell, and didn't keep that symmetry.", "The magnetic order is undecided, since the lowest states are too close to rank with confidence.", "Without a U, the gap in r²SCAN of a compound with moments on an open d shell can be several times too narrow."]}, "run_times": {"this_property": ["r²SCAN single point, 595 runs (spin-polarised): from 45 s (22 atoms, 144 k-points) to 3.2 min (44 atoms, 72 k-points) on 16 vCPUs (AMD EPYC), summing to 21 h.", "PBEsol+U single point (22 atoms, 36 k-points, spin-polarised): 35 s on 4 vCPUs (AMD EPYC).", "PBEsol+U single point (22 atoms, 144 k-points, spin-polarised): 41 s on 16 vCPUs (AMD EPYC).", "PBEsol+U relaxation (22 atoms, 36 k-points, spin-polarised, 8 steps): 42 s on 16 vCPUs (AMD EPYC).", "PBEsol+U single point with band energies, 2 runs (22 atoms, 144 k-points, spin-polarised): 62 s (bands at 67 k-points) and 1.8 min (bands at 162 k-points) on 16 vCPUs (AMD EPYC).", "PBEsol+U DFPT permittivity and Born charges with their ground state (22 atoms, 90 k-points, further k-points of its own for the field's response, spin-polarised): 7.2 min on 16 vCPUs (AMD EPYC).", "phonopy, phonon spectrum and thermal properties from given force constants (22 atoms): 10 s on 4 vCPUs (AMD EPYC).", "phonopy, phonon density of states from given force constants (22 atoms): 5 s on 4 vCPUs (AMD EPYC).", "phonopy, phonon dispersion from given force constants (22 atoms): 1 s on 4 vCPUs (AMD EPYC).", "Together these used 332 vCPU-hours."]}}